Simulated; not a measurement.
{"formula": "SbF3", "space_group": "Imm2", "property": "Mössbauer parameters", "of": {"nucleus": "121Sb"}, "method": {"name": "r²SCAN+rVV10", "program": "dft", "known_error": "In our tests its isomer shifts missed 16 measured ones by 0.5 mm/s on average, and its quadrupole couplings missed 83 measured ones of various elements, three of them Sb's, by 10% in the median."}, "notes": ["The parameters are for atoms at rest. Velocities are for the γ ray of 37.13 keV. The coupling is eQVzz, for the ground level's tabulated quadrupole moment Q of −543 mb (Stone, IAEA, INDC(NDS)-0833, 2021).", "The isomer shift is against InSb, from the density at the nucleus by a straight line that is fitted to the measured shifts of 16 sites. In our tests that line put InSb itself at +0.47 mm/s, and not at zero. How well it ranks similar crystals hasn't been tested.", "Spin–orbit coupling is left out, which can move the gradients at and beside Sb. In our tests it moved some heavy elements' by next to nothing, and Bi's in Bi₂Se₃ by over half.", "The remaining notes are on the crystal's structure and ground state.", "The gap of a halide in r²SCAN+rVV10 is typically 25 to 35% too narrow, by our tests."], "values": {"sites": {"Sb": {"isomer_shift_mm_per_s": -6.29, "quadrupole_coupling_mm_per_s": 15.71, "Vzz_1e21_V_per_m2": -35.8, "asymmetry": 0.38, "Vzz_axis": "along c"}}}, "structure": {"cell": {"a": 3.994, "b": 6.604, "c": 4.648}, "sites": [["Sb", "2a", 0, 0, 0], ["F", "2b", 0, 0.5, 0.3381], ["F", "4d", 0, 0.219, 0.7204]], "relaxed_in": "r²SCAN+rVV10", "starting_structure": "a calculated one from the Alexandria database"}, "ground_state": {"method": "r²SCAN+rVV10", "program": "dft", "energy_above_hull_meV_per_atom": 7, "magnetic_order": "none"}, "notes_on_the_results": {"notes": ["By Löwdin's projections, Sb's valence shell holds 1.78 s and 1.48 p electrons, of which the p orbital along the axis of Vzz holds 0.67 electrons, and the two across it 0.41 each on average. These counts move charge from anions to cations, so they compare only between sites with like neighbours, and to about 0.03 electron. In our tests such counts followed large changes of a gradient, but not always those of about 10%. In a few test crystals an s electron was worth about −19 mm/s of shift, and a p electron +1.", "The remaining notes are on the crystal's structure and ground state.", "The crystal lies 7 meV per atom above another structure of this formula, a measured one (COD 1527327) in space group Ama2."]}, "run_times": {"this_property": ["r²SCAN+rVV10 single point with electric field gradients (4 atoms, 600 k-points): 14 s on 4 vCPUs (Intel Xeon).", "r²SCAN+rVV10 single point (4 atoms, 600 k-points): 14 s on 4 vCPUs (Intel Xeon).", "Together these used 1.9 vCPU-minutes."]}}